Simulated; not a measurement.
{"formula": "NaAu3HfTe4", "space_group": "P-43m", "property": "spin–orbit splittings at the band edges", "method": {"name": "r²SCAN with spin–orbit coupling", "program": "dft", "known_error": "In our tests on 11 semiconductors with no atom heavier than tellurium, r²SCAN's split-off energies were typically 5% under the measured ones (in Carrier and Wei, arXiv:cond-mat/0403409), while its gaps are usually too narrow, and its spin splittings have had only one test against measurement (Sakano et al., arXiv:1205.3005)."}, "notes": ["The bands, and so the gap, were made self-consistent with spin–orbit coupling, with no atom moved.", "The remaining notes are on the crystal's structure and ground state.", "Without spin–orbit coupling, a narrow gap in r²SCAN+rVV10 of a compound of Sb, Te, Hg or Tl can be too wide as well as too narrow."], "values": {"r²SCAN_gap_without_the_coupling_eV": 0.92, "r²SCAN_gap_with_the_coupling_eV": 0.86, "valence_top_at": "R", "conduction_bottom_at": "Γ", "valence_split_off_energy_eV": 0.17, "valence_spin_splitting_meV": 0, "conduction_spin_splitting_meV": 0, "conduction_spin_splitting_coefficient_α_eV_Å": "under 0.05"}, "structure": {"cell": {"a": 6.491}, "sites": [["Na", "1a", 0, 0, 0], ["Au", "3c", 0, 0.5, 0.5], ["Hf", "1b", 0.5, 0.5, 0.5], ["Te", "4e", 0.2577, 0.2577, 0.2577]], "relaxed_in": "r²SCAN+rVV10", "starting_structure": "a calculated one from the Open Quantum Materials Database"}, "ground_state": {"method": "r²SCAN+rVV10", "program": "dft", "energy_above_hull_meV_per_atom": 103, "magnetic_order": "none"}, "notes_on_the_results": {"notes": ["Without the coupling, the valence edge at R is a threefold level. With it, the edge there is fourfold, counting spins, and a twofold level lies 171 meV lower, which is the split-off energy.", "Without the coupling, the conduction edge isn't a threefold level that lies clear of the other bands, so it gets no split-off energy.", "Spins at the valence edge: the band's two branches lie within 1 meV of each other. At R the level is fourfold, or nearly, so no one linear coefficient describes it. In the directions that were tried, a step of 0.004 Å⁻¹ parts the two levels nearest the gap as an α of up to 0.07 eV Å would, which doesn't count.", "Spins at the conduction edge: the band's two branches lie within 1 meV of each other. Near Γ they have no splitting that is linear in k, or one with a coefficient under 0.05 eV Å."]}, "run_times": {"this_property": ["r²SCAN single point, 2 runs (9 atoms): 10 s (32 k-points) and 16 s (128 k-points) on 4 vCPUs (Intel Xeon).", "r²SCAN single point with band energies, 2 runs (9 atoms, 5×5×5 k-mesh): 19 s (bands at 11 k-points) and 42 s (bands at 36 k-points) on 4 vCPUs (Intel Xeon).", "r²SCAN+SOC single point with band energies (9 atoms, 54 k-points, with a search for the band edges over many further k-points): 21 s on 16 vCPUs (AMD EPYC).", "Together these used 11 vCPU-minutes."]}}